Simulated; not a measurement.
{"formula": "NH4MnCl3", "space_group": "P2_1/c", "property": "band gap", "method": {"name": "HSE06, without phonons or spin–orbit coupling", "program": "dft"}, "notes": ["The least direct gap is taken within one spin.", "Excitations within a partly filled d shell can absorb light far below this gap.", "Coordinates of k are in the reciprocal axes of the conventional cell.", "The remaining notes are on the crystal's structure and ground state.", "r²SCAN+U+rVV10 can choose the wrong magnetic order, or give one to a crystal that really has none."], "values": {"band_gap_eV": 5.34, "gap_type": "between opposite spins", "valence_top_at": "Γ", "conduction_bottom_at": "zone-boundary point k = (0, 0.5, 0.5)", "least_direct_gap_eV": 5.36, "least_direct_gap_at": "Γ", "sizes_of_the_largest_moments_within_atomic_spheres_μB": {"Mn": 4.47}}, "measured": ["Measured on NH4MnCl3 (cubic, orthorhombically distorted below TN, Pm-3m): ordered moment 5 μB (for Mn, 4.2 K)."], "structure": {"cell": {"a": 7.011, "b": 6.209, "c": 14.034, "beta": 119.97}, "sites": [["N", "4e", 0.3331, 0.1934, 0.333], ["H", "4e", 0.1907, 0.2455, 0.2649], ["H", "4e", 0.3403, 0.2475, 0.4041], ["H", "4e", 0.3317, 0.4717, 0.8336], ["H", "4e", 0.4695, 0.2434, 0.3294], ["Mn", "2a", 0, 0, 0], ["Mn", "2c", 0, 0, 0.5], ["Cl", "4e", 0.1292, 0.7479, 0.9012], ["Cl", "4e", 0.1976, 0.749, 0.6633], ["Cl", "4e", 0.3268, 0.2519, 0.5644]], "relaxed_in": "r²SCAN+U+rVV10 (U = 1.7 eV on Mn)", "starting_structure": "a calculated one from the Alexandria database"}, "ground_state": {"method": "r²SCAN+U+rVV10", "program": "dft", "energy_above_hull_meV_per_atom": 0, "band_gap_eV": 4.46, "magnetic_order": "ferrimagnetic"}, "notes_on_the_results": {"notes": ["The valence top is in the spin of the negative moments, and the conduction bottom in the other.", "The remaining notes are on the crystal's structure and ground state.", "Its opposed Mn moments are equal, as in an antiferromagnet, and it counts as ferrimagnetic only because no symmetry relates their sites."], "on_the_method": {"known_error": "We have no test on such salts of divalent manganese, and in our tests on ten ionic halides without moments, to which it gave 4 to 6 eV, HSE06 was 1.1 to 2.6 eV narrower than the measured band gap."}}, "run_times": {"this_property": ["HSE06 single point with band energies (36 atoms, 12 k-points, bands at 6 k-points, spin-polarised): 29 s on 16 vCPUs (AMD EPYC)."]}}